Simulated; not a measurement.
{"formula": "Li2CaTa2O7", "space_group": "Cmcm", "property": "band gap", "method": {"name": "HSE06, without phonons or spin–orbit coupling, but for the values that name the coupling", "program": "dft"}, "notes": ["HSE06's band edges were sought on its k-mesh, at points where the ground state's bands lie at or near their edges, and where its own levels pointed to a narrower gap. So a place that symmetry doesn't fix is usually taken from those bands, and is only rough.", "The change that spin–orbit coupling makes to the gap is from HSE06 made self-consistent with it.", "Coordinates of k are in the reciprocal axes of the conventional cell.", "The remaining notes are on the crystal's structure and ground state.", "A real form can lie above another if it is made at high pressure or temperature. DFT can also misrank two forms, as r²SCAN puts rutile above anatase, and hcp Co above bcc."], "caution": "The crystal's structure or ground state is in some doubt; see the notes after the results.", "values": {"band_gap_eV": 4.14, "gap_type": "indirect, but nearly direct", "valence_top_at": "near k = (1, 0.11, 0)", "conduction_bottom_at": "zone-boundary point k = (1, 0, 0)", "least_direct_gap_eV": 4.15, "least_direct_gap_at": "zone-boundary point k = (1, 0, 0)", "band_gap_with_spin_orbit_eV": 4.13, "least_direct_gap_with_spin_orbit_eV": 4.15}, "structure": {"cell": {"a": 18.077, "b": 5.511, "c": 5.529}, "sites": [["Li", "8e", 0.237, 0, 0], ["Ca", "4c", 0, 0.2499, 0.25], ["Ta", "8g", 0.1127, 0.7461, 0.25], ["O", "4c", 0, 0.8312, 0.25], ["O", "8e", 0.1198, 0, 0], ["O", "8e", 0.4158, 0, 0], ["O", "8g", 0.2147, 0.6961, 0.25]], "relaxed_in": "r²SCAN", "starting_structure": "a calculated one from the Materials Project"}, "ground_state": {"method": "r²SCAN", "program": "dft", "energy_above_hull_meV_per_atom": 6, "band_gap_eV": 3.13, "band_gap_with_spin_orbit_eV": 3.12, "magnetic_order": "none"}, "notes_on_the_results": {"notes": ["At their nearest, the two edges' k-points lie 0.13 Å⁻¹ apart.", "The remaining notes are on the crystal's structure and ground state.", "The crystal lies 6 meV per atom above another structure of this formula, one from the Materials Project in space group Pnma."], "on_the_method": {"known_error": "In our tests on 35 oxides of early transition metals to which it gave over 4 eV, HSE06's gap was always wider than the measured one, mostly an edge of absorption, by 1.0 eV on average."}}, "run_times": {"this_property": ["HSE06 single point with band energies, 2 runs (24 atoms): 18 s (15 k-points, bands at 2 k-points) and 45 s (36 k-points, bands at 5 k-points) on 16 vCPUs (AMD EPYC).", "HSE06+SOC single point with band energies (24 atoms, 15 k-points, bands at 2 k-points): 2.4 min on 16 vCPUs (AMD EPYC).", "Together these used 54 vCPU-minutes."]}}